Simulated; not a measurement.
{"formula": "RbMnScF6", "space_group": "P312", "property": "magnetic ground state among collinear orders", "method": {"name": "r²SCAN+U (U = 1.7 eV on Mn)", "program": "dft", "known_error": "On oxides and halides with a U in our tests, it told rightly whether a magnet has a net moment or is an antiferromagnet in 158 of 184, missed measured ordered moments by 0.3 μB on average, and gave an order to 10 of 11 that really have none. Its competing phases and elements may have used any of our builds. Put on one zero, their energies agreed within 0.13 meV per atom in nine of ten, but about one magnetic run in fifty ended in another state."}, "notes": ["The moments are spins alone, and a site's is that within a sphere whose radius is about 0.4 of its atom's shortest bond.", "In our tests on five chlorides and bromides, the gap in r²SCAN with a U was up to 1.5 eV too narrow. We have tested no fluoride, whose gap may be several eV too narrow."], "caution": "Some of these results are doubtful; see the notes after them.", "structure": {"cell": {"a": 5.619, "c": 5.906}, "sites": [["Rb", "1a", 0, 0, 0], ["Mn", "1d", "1/3", "2/3", 0.5], ["Sc", "1f", "2/3", "1/3", 0.5], ["F", "6l", 0.3916, 0.0134, 0.6897]], "relaxed_in": "r²SCAN+U (U = 1.7 eV on Mn)", "starting_structure": "a calculated one from the Alexandria database"}, "values": {"magnetic_order": "ferromagnetic", "kind_of_order_is_decided_in_this_method": false, "net_moment_μB_per_formula_unit": 5.0, "magnetisation_T": 0.36, "site_moments_μB": {"Mn": 4.28}, "list_of_orders": [{"order": "spins opposed in none of the Mn–Mn pairs at 5.62 Å and all at 5.91 Å", "energy_meV_per_magnetic_atom": 0.0}, {"order": "parallel spins", "energy_meV_per_magnetic_atom": 0}, {"order": "spins opposed in 2/3 of the Mn–Mn pairs at 5.62 Å and all at 5.91 Å", "energy_meV_per_magnetic_atom": 0.0}, {"order": "spins opposed in 2/3 of the Mn–Mn pairs at 5.62 Å and none at 5.91 Å", "energy_meV_per_magnetic_atom": 0.1}]}, "ground_state": {"method": "r²SCAN+U", "program": "dft", "energy_above_hull_meV_per_atom": 40}, "notes_on_the_results": {"notes": ["By their coarse meshes of k-points, the list's energies can be several meV off.", "The lowest orders that were compared lie within 1 meV per magnetic atom of each other, so in this method the crystal would order only below about 10 K, if at all, unless other pairs of spins couple more strongly.", "The magnetic order is undecided, since the lowest states are too close to rank with confidence. One of them has opposed spins and no net moment, and the values are for another.", "This is the lowest state found from four collinear starts. The list's distances and energies, per Mn, are from rougher runs with fewer k-points, on the structure relaxed from parallel spins. With the full k-points, and relaxed only where that promised a gain, the best other state lies within 0.1 meV per Mn of it. The gap depends on the order: in r²SCAN+U and on the same k-points, another state, with opposed spins and no net moment, has a gap that is 0.15 eV wider. In the rougher runs, an opposed order at 0.0 meV per Mn has a gap in r²SCAN+U that is 0.20 eV wider than parallel spins'."]}}